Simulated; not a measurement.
{"film": "amorphous InGaZnO₄ (cooled at 270 K/ps)", "defect": "an oxygen vacancy", "method": "Plane-wave PAW DFT in VASP 6.6.1, with the potentials In_d, Ga_d_GW, Zn, O and H, at 450 eV, in a periodic amorphous cell of about 72 metal atoms, made self-consistent at the one k-point (¼, ¼, ¼). Each run begins with a rough one in PBEsol, which in a charged cell gives a BRMIX warning, as it starts from neutral atoms. Every run is a single point at a structure that r²SCAN relaxed in our DFT code, in a cell that a learned potential had quenched. A defect's structure is a minimum from a search about one site. It needn't be the lowest there, nor its charge the stable one. The cell has one defect for about 100 O, and a uniform background cancels any charge. Its O are matched to the perfect film's by the least movement, which also names any vacant site, and a distance from the defect is from the nearest of that site and its H. The O K edge is the absorption of X-rays by one O's 1s electron, in the dipole approximation, as the mean of three polarisations. The cell is made self-consistent, without spin, with a whole 1s electron or half of one taken from that O and from the cell, in the meta-GGA r²SCAN or LAK. With that density held, the empty levels are found at four special k-points. A line's energy is its level, plus the cost in total energy of the whole hole in the same functional, plus one constant for each method, which puts crystalline ZnO's highest peak at 537.6 eV, the median of seven published spectra, which span 1.1 eV. Lines are Gaussians, 1 eV wide at half height, and there are no vibrations or excitations of a second electron. Everything is for 528 to 548 eV. The edge is where the cross-section first reaches 0.25 Mb, the mean energy is weighted by it, and a peak is a maximum that stands out by 3% of the highest. An initial-state shift is the depth of r²SCAN's 1s level with no hole, less the mean in the perfect cell. For that, the levels of the half of the atoms that lie furthest from the defect are aligned with the perfect cell's. The O is the hydroxyl's, or at a vacancy the one within 4 Å whose level the vacancy changes most, up or down. It's compared with the O at the same site of the perfect film. A film's spectrum would be the mean over all its O. In, Ga and Zn count as bonded to O within 2.65, 2.35 and 2.5 Å, and to H within 2.45, 2.2 and 2.25, and H to O within 1.3.", "film's_making": "The film is modelled by 8 cubic, periodic and stoichiometric cells of 168 atoms, with no surface and no hydrogen of their own. A learned potential cooled each from a melt, at 270 K/ps from 1,900 to 700 K, at no pressure. r²SCAN relaxed the cells to zero pressure, though a cube keeps a shear stress of about 1 GPa, and aged them: it put a vacancy (neutral, and +2) or a proton at each O, or a hydride beside each metal atom, relaxed, undid that and relaxed again, and kept any form that was over 0.04 eV lower with no O–O or metal–metal bond. A wider search can still find lower ones. A sputtered or ALD film isn't made so, and its structure may differ.", "known_errors": "At three sites in r²SCAN with a whole hole, a 3×3×3 mesh in place of the four k-points changed the cross-section by 1% on average, and moved the edge and peaks by at most 0.1 eV, though a faint peak can come or go. No larger cell was tried, and no second code has repeated a spectrum.", "lab_check": "Six measured peaks of crystalline β-Ga₂O₃, In₂O₃ and Mg(OH)₂ were compared with our nearest ones. On the scale that we had fixed beforehand, from the highest peaks of ZnO and MgO, r²SCAN's with a whole hole were 1.0 eV off on average, or 30% of the peaks' spacing, which misses our bar of 15%. That matched different peaks of MgO, so after seeing the spectra we set the scale here on ZnO alone. On it the miss is 0.5 eV (15%) with a whole hole in either functional, which is no fresh test. Half a hole does as well on the oxides, but gives no separate first peak in the hydroxide. The heights weren't checked, and we found no measured spectrum of a film like these or of a defect.", "series": "O K edges: oxygen vacancies in amorphous InGaZnO₄ (cooled at 270 K/ps)", "cell": {"name": "cell 4, site 121", "atoms_with_no_defect": "In24 Ga24 Zn24 O96", "side_Å": 12.87, "film's_density_g/cm³": 5.75}, "charge": "0", "metals_about_the_vacant_site_in_the_perfect_film": "InGaZn", "atoms_within_4_Å_of_the_defect_or_described_below,_by_their_numbers_in_this_cell,_xyz_in_Å": "the vacant site: 0.00 0.00 0.00; Zn 62: -0.37 1.07 0.70; Ga 39: -1.79 -0.78 -0.02; In 2: -0.42 0.27 -2.31; O 150: 0.91 1.71 1.88; O 119: -1.95 -1.30 -1.80; O 99: -1.65 -2.30 1.05; O 164: -1.95 2.26 0.69; O 92: 0.58 -1.57 -2.61; O 124: 1.05 1.72 -2.42; Ga 42: -1.05 -1.58 2.63; O 76: 1.35 -2.86 0.74; O 109: 0.72 -1.20 2.98; O 108: -1.91 -0.03 2.87; Ga 32: 2.67 -2.20 -0.33; O 148: -3.51 -0.10 0.32; O 123: 3.04 -0.91 -1.59; O 115: -2.22 1.48 -2.37; Zn 68: -0.32 -3.66 0.54; Zn 50: 2.89 1.62 -1.75; In 21: 1.41 0.77 3.63", "about_this_form": ["The perfect film here is a lower form of the cell, to which the search for this defect led."], "O": "atom 99", "is": "the most changed O within 4 Å", "neighbours_(and_how_many_O_each_metal_has)": "Ga at 1.83 Å (4 O), Ga at 1.86 Å (3 O), Zn at 1.97 Å (4 O)", "from_the_defect_Å": 3.02, "in_the_perfect_film": "Ga at 1.79 Å (4 O), Ga at 1.88 Å (5 O), Zn at 2.01 Å (5 O)", "moved_from_there_Å": 0.23, "initial-state_shift_in_r²SCAN_eV": 0.33, "of_which_the_change_from_the_perfect_film_eV": 0.59, "absorption_in_the_perfect_film": {"cross-section_in_Mb_at_every_0.5_eV_from_528_eV": {"r²SCAN, whole hole": "0.00 0.00 0.00 0.00 0.00 0.01 0.03 0.09 0.18 0.31 0.47 0.64 0.80 0.98 1.16 1.27 1.20 0.96 0.74 0.56 0.51 0.57 0.60 0.63 0.61 0.54 0.52 0.52 0.49 0.45 0.46 0.47 0.44 0.39 0.37 0.36 0.33 0.29 0.27 0.27 0.26", "r²SCAN, half a hole": "0.00 0.00 0.00 0.00 0.01 0.02 0.05 0.09 0.15 0.22 0.32 0.45 0.67 0.90 1.11 1.28 1.39 1.27 0.94 0.72 0.73 0.77 0.80 0.78 0.71 0.68 0.68 0.67 0.62 0.59 0.61 0.59 0.54 0.50 0.48 0.44 0.38 0.34 0.32 0.29 0.29", "LAK, whole hole": "0.00 0.00 0.00 0.00 0.00 0.01 0.04 0.09 0.19 0.32 0.47 0.60 0.76 0.98 1.18 1.25 1.16 0.93 0.69 0.53 0.50 0.56 0.58 0.62 0.60 0.53 0.50 0.49 0.48 0.44 0.43 0.45 0.42 0.38 0.35 0.34 0.32 0.29 0.27 0.26 0.26"}, "peaks_in_eV_(and_Mb)": {"r²SCAN, whole hole": "535.6 (1.28), 539.6 (0.63)", "r²SCAN, half a hole": "536.0 (1.39), 539.1 (0.80)", "LAK, whole hole": "535.5 (1.25), 539.6 (0.63)"}, "edge_eV": {"r²SCAN, whole hole": 532.3, "r²SCAN, half a hole": 532.66, "LAK, whole hole": 532.25}, "mean_energy_eV": {"r²SCAN, whole hole": 538.63, "r²SCAN, half a hole": 539.05, "LAK, whole hole": 538.59}}, "absorption_with_the_defect": {"cross-section_in_Mb_at_every_0.5_eV_from_528_eV": {"r²SCAN, whole hole": "0.00 0.00 0.00 0.00 0.00 0.00 0.01 0.07 0.23 0.46 0.51 0.50 0.64 0.73 0.80 0.94 0.94 0.87 1.01 1.13 1.05 0.94 0.81 0.67 0.51 0.43 0.43 0.43 0.42 0.40 0.37 0.35 0.36 0.37 0.37 0.38 0.38 0.35 0.31 0.30 0.31", "r²SCAN, half a hole": "0.00 0.00 0.00 0.00 0.00 0.02 0.05 0.12 0.32 0.46 0.43 0.45 0.57 0.68 0.76 0.84 0.88 1.02 1.18 1.13 1.13 1.21 1.23 0.98 0.72 0.64 0.62 0.59 0.54 0.49 0.46 0.44 0.44 0.45 0.46 0.46 0.43 0.38 0.36 0.36 0.37", "LAK, whole hole": "0.00 0.00 0.00 0.00 0.00 0.00 0.02 0.08 0.26 0.45 0.46 0.48 0.64 0.73 0.79 0.92 0.94 0.90 1.00 1.07 0.99 0.88 0.77 0.63 0.49 0.42 0.43 0.43 0.41 0.39 0.36 0.34 0.35 0.36 0.37 0.36 0.35 0.32 0.29 0.29 0.31"}, "peaks_in_eV_(and_Mb)": {"r²SCAN, whole hole": "535.7 (0.96), 537.5 (1.13)", "r²SCAN, half a hole": "532.6 (0.46), 537.1 (1.19), 538.8 (1.25)", "LAK, whole hole": "535.8 (0.95), 537.4 (1.07)"}, "edge_eV": {"r²SCAN, whole hole": 532.04, "r²SCAN, half a hole": 531.85, "LAK, whole hole": 531.98}, "mean_energy_eV": {"r²SCAN, whole hole": 538.74, "r²SCAN, half a hole": 539.08, "LAK, whole hole": 538.7}}, "change_from_the_perfect_film_eV": {"edge": {"r²SCAN, whole hole": -0.26, "r²SCAN, half a hole": -0.81, "LAK, whole hole": -0.27}, "mean energy": {"r²SCAN, whole hole": 0.12, "r²SCAN, half a hole": 0.03, "LAK, whole hole": 0.11}}, "run_times": ["r²SCAN ground state, with core levels and field gradients, in VASP, 2 runs (167 to 168 atoms): 676 to 883 s each on 16 vCPUs (AMD EPYC).", "r²SCAN single point with a core hole, and its absorption at that density, in VASP, 2 runs (167 to 168 atoms): 1,949 to 2,071 s each on 16 vCPUs (AMD EPYC).", "r²SCAN single point with half a core hole, and its absorption at that density, in VASP, 2 runs (167 to 168 atoms): 1,433 to 3,401 s each on 16 vCPUs (Intel Xeon).", "LAK single point with a core hole, and its absorption at that density, in VASP, 2 runs (167 to 168 atoms): 1,535 to 2,516 s each on 16 vCPUs (AMD EPYC, Intel Xeon).", "LAK ground state, with core levels and field gradients, in VASP, 2 runs (167 to 168 atoms): 1,099 to 1,424 s each on 16 vCPUs (AMD EPYC, Intel Xeon)."]}